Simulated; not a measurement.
{"material": "GaN with Zn on 6.25% of the cation sites and Mo on 2.08% of the cation sites, stress-free", "series": ["GaN with 3n Zn on cation sites and n Mo on cation sites, in a cell of 48 formula units, stress-free: the number n changes"], "method": "Plane-wave PAW DFT in our DFT code, with static nuclei, in a neutral periodic cell of 48 formula units, Ga44Zn3MoN48. Structures were searched with the learned potential PET-MAD, which also proposed the steps, and relaxed on r²SCAN+rVV10's forces at the k-point (¼, ¼, ¼). Values in r²SCAN, PBEsol and LDA are each relaxed again in that functional, on its own lattice, and HSE06's are single points on the r²SCAN+rVV10 structures. Energies, gaps and charges are taken on four k-points that include Γ, after a search for lower electronic states, which also tries spin in the main method, and in the others if the gap is narrow. A gap is between the last filled and the first empty level there, a defect's included. The smooth cutoff is centred at 570 eV, or 510 eV in HSE06. The cell's size and c/a are free, and it keeps its hexagonal shape. The cations are in one fixed quasi-random arrangement. Coordinations are Hoppe's effective ones, with their weighted bond lengths. The dopants' and vacancies' sites aren't searched again in the reversed state, so it can differ in energy. Uniform reversal is a climbing elastic band on which the columns of atoms along c are held in step. The atoms are otherwise free. A barrier is its top over the starting state. That top wasn't tested for a second unstable direction, so a lower way may lie beside it. The polarisation is half the charge that a reversal moves along c, by Berry phases. Those phases, and the images' and the reversed state's energies, are at (¼, ¼, ¼). The steepest slope is the field along c at which the band's own path would run downhill throughout. Nothing is relaxed in a field, so it only estimates the intrinsic coercive field. Real films switch by nuclei and moving walls, at lower fields. The free path holds no atoms, and its barrier depends on the cell's size. It was searched with PET-MAD, on which its way between the saddles rests. The other methods have only the saddle that is highest in the main one.", "known_errors": ["The checks against measurements give mean differences, for r²SCAN+rVV10 unless another method is named. Our marks were set beforehand. A value's is in brackets, and changes between compositions or stresses have to be within 50% of their size, with 80% going the right way.", "The polarisation, against the remanent one of AlScN, AlBN, AlYN, AlGdN, GaScN and ZnMgO films: 7% off on 15 values (mark 10%); the changes are 37% off; 6 of 6 go the right way. This met our marks.", "The steepest slope of a uniform reversal's energy against its polarisation, in stress-free cells, against alloy films' coercive fields: 4.0 times as large on 9 values (mark 50%). This missed our marks. In clamped AlScN it's 6 times. Films switch by nuclei and moving walls.", "That slope's relative changes, against those of coercive fields: the changes are 39% off; 12 of 14 go the right way. This met our marks.", "Barriers have no measured values. Other dopants weren't checked, nor the effects of vacancies.", "VASP's r²SCAN+rVV10 differs by 1% on 6 barriers (of 228 meV per formula unit on average).", "In undoped crystals, on 24 barriers (of 409 meV per formula unit on average), the differences from the RPA are 3% for r²SCAN+rVV10, 4% for r²SCAN, 8% for PBEsol, 4% for LDA and 2% for HSE06.", "The free path is searched twice, the second time harder, and the lower sound one is kept. ", "Our DFT code warns that the Berry phases' mesh is coarse, but 2×2×4 k-points changed 7 polarisations by 0.2% at most.", "Another quasi-random arrangement of the dopants changed 12 uniform barriers by 4% on average, and 19 meV per formula unit at most."], "starting_state": {"r²SCAN+rVV10": {"a_A": 3.188, "c_A": 5.183, "c_over_a": 1.626, "mean_u": 0.3776, "least_and_most_buckling_of_a_column_A": [0.53, 0.67], "volume_per_cation_site_A3": 22.82, "by_element": {"Ga": {"coordination": 4.0, "bond_A": 1.943, "bader_charge_e": 1.67}, "Zn": {"coordination": 3.9, "bond_A": 2.013, "bader_charge_e": 1.12}, "Mo": {"coordination": 4.0, "bond_A": 1.872, "bader_charge_e": 2.26}, "N": {"coordination": 3.9, "bond_A": 1.946, "bader_charge_e": -1.64}}}, "gap_eV": {"r²SCAN+rVV10": 1.08, "HSE06": 1.85}}, "uniform_reversal": {"by the layered hexagonal structure": {"motion": "Each buckled layer flattens, and buckles the other way.", "barrier_meV_per_formula_unit": {"r²SCAN+rVV10": 428.7, "r²SCAN": 434.6, "PBEsol": 407.4, "LDA": 423.3, "HSE06": 430.0}, "polarisation_uC_per_cm2": {"r²SCAN+rVV10": 133.3, "r²SCAN": 132.6, "PBEsol": 133.0, "LDA": 135.7}, "steepest_slope_as_a_field_there_and_back_MV_per_cm": {"r²SCAN+rVV10": [35.5, 36.4], "r²SCAN": [34.4, 35.2], "PBEsol": [33.7, 34.7], "LDA": [35.3, 36.3]}, "reversed_state's_energy_meV_per_formula_unit": {"r²SCAN+rVV10": -3.6, "r²SCAN": -3.6, "PBEsol": -3.4, "LDA": -3.5}, "r²SCAN+rVV10": {"anions'_mean_travel_against_the_cations_A": 1.273, "effective_charge_of_an_anion_over_that_travel_e": -2.98, "images": {"charge_switched_uC_per_cm2": [0.0, 6.6, 18.1, 37.0, 63.2, 95.7, 134.0, 170.4, 202.3, 228.7, 248.1, 259.7, 266.6], "energy_meV_per_formula_unit": [0.0, 21.5, 79.5, 168.4, 279.1, 382.8, 429.1, 387.0, 286.5, 172.8, 79.6, 19.2, -3.6], "largest_force_left_eV_per_A": 0.03}}, "top": {"r²SCAN+rVV10": {"a_A": 3.307, "c_A": 4.72, "c_over_a": 1.427, "mean_u": 0.501, "least_and_most_buckling_of_a_column_A": [-0.02, 0.0], "volume_per_cation_site_A3": 22.35, "by_element": {"Ga": {"coordination": 3.5, "bond_A": 1.938, "bader_charge_e": 1.7}, "Zn": {"coordination": 3.3, "bond_A": 1.987, "bader_charge_e": 1.14}, "Mo": {"coordination": 3.7, "bond_A": 1.883, "bader_charge_e": 2.28}, "N": {"coordination": 3.5, "bond_A": 1.939, "bader_charge_e": -1.68}}}, "gap_eV": {"r²SCAN+rVV10": 1.25, "HSE06": 1.97}}}}, "lowest_free_path_found": {"search": "PET-MAD relaxed 10 paths, towards 1 reversed state. The one that was kept, by its r²SCAN+rVV10 top, began as the route by the layered hexagonal structure, taken by single columns. It has 17 high summits in PET-MAD, of which r²SCAN+rVV10 refined 2.", "barrier_meV_per_formula_unit": {"r²SCAN+rVV10": 110.1, "r²SCAN": 104.0, "PBEsol": 103.4, "LDA": 111.0, "HSE06": 100.2}, "r²SCAN+rVV10": {"barrier_eV_per_cell": 5.28, "barrier_over_the_lowest_uniform_one": 0.26, "columns_at_the_top": {"under a fifth of the way": 8, "on their way": 1, "over four fifths of the way": 15}}, "top": {"r²SCAN+rVV10": {"a_A": 3.201, "c_A": 5.267, "c_over_a": 1.645, "mean_u": 0.5367, "least_and_most_buckling_of_a_column_A": [-0.71, 0.69], "volume_per_cation_site_A3": 23.37, "by_element": {"Ga": {"coordination": 3.9, "bond_A": 1.939, "bader_charge_e": 1.67}, "Zn": {"coordination": 3.9, "bond_A": 2.021, "bader_charge_e": 1.11}, "Mo": {"coordination": 4.0, "bond_A": 1.87, "bader_charge_e": 2.27}, "N": {"coordination": 3.9, "bond_A": 1.942, "bader_charge_e": -1.65}}}, "gap_eV": {"r²SCAN+rVV10": 1.27, "HSE06": 2.02}}}, "changes": {"from": "GaN, stress-free", "the barrier to uniform reversal by the layered hexagonal structure, in meV per formula unit": {"r²SCAN+rVV10": -61.5, "r²SCAN": -60.8, "PBEsol": -60.7, "LDA": -63.7, "HSE06": -59.7, "methods_agree_on_the_sign": "yes"}, "the barrier on the lowest free path found, in meV per formula unit": {"r²SCAN+rVV10": -16.1, "r²SCAN": -16.0, "PBEsol": -15.1, "LDA": -15.6, "HSE06": -16.2, "methods_agree_on_the_sign": "yes"}, "the polarisation that reverses by the layered hexagonal structure, in μC/cm²": {"r²SCAN+rVV10": -0.9, "r²SCAN": -0.9, "PBEsol": -0.7, "LDA": -0.9, "methods_agree_on_the_sign": "yes"}}, "r²SCAN+rVV10_structure_at_the_top_by_the_layered_hexagonal_structure": {"cell_A": [[9.921, 0.0, 0.0], [0.0, 11.456, 0.0], [0.0, 0.0, 9.44]], "fractional_positions": {"Ga": "0.0017 0.9986 0.9705; 0.1686 0.2512 0.9643; 0.0013 0.1661 0.2175; 0.1646 0.4156 0.2274; 0.9983 0.9993 0.4681; 0.1646 0.2500 0.4741; 0.0002 0.1649 0.7211; 0.1643 0.4164 0.7107; 0.0016 0.5010 0.9654; 0.1681 0.7504 0.9679; 0.0011 0.6670 0.2177; 0.1677 0.9166 0.2257; 0.9977 0.5013 0.4731; 0.1645 0.7504 0.4702; 0.9988 0.6695 0.7208; 0.1671 0.9171 0.7127; 0.3338 0.9990 0.9687; 0.4982 0.2496 0.9855; 0.3285 0.1636 0.2268; 0.4972 0.4159 0.2257; 0.5014 0.2481 0.4530; 0.3303 0.1629 0.7122; 0.3322 0.5013 0.9811; 0.4995 0.7496 0.9726; 0.3327 0.6692 0.2285; 0.4977 0.9177 0.2259; 0.5030 0.7498 0.4657; 0.3342 0.6713 0.7094; 0.4987 0.9167 0.7126; 0.6647 0.9978 0.9694; 0.8336 0.2497 0.9664; 0.6700 0.1645 0.2179; 0.8371 0.4134 0.2172; 0.6680 0.9987 0.4694; 0.8334 0.2499 0.4727; 0.6692 0.1639 0.7216; 0.8353 0.4160 0.7221; 0.6662 0.5019 0.9921; 0.8326 0.7496 0.9763; 0.8346 0.9177 0.2175; 0.6699 0.5024 0.4460; 0.8326 0.7497 0.4624; 0.6673 0.6717 0.7208; 0.8341 0.9163 0.7213", "Zn": "0.3335 0.9987 0.4696; 0.3314 0.5012 0.4516; 0.6661 0.6711 0.2184", "Mo": "0.5011 0.4163 0.7121", "N": "0.0011 0.0010 0.2182; 0.1669 0.2511 0.2203; 0.9984 0.1662 0.4691; 0.1614 0.4161 0.4778; 0.9998 0.0001 0.7211; 0.1658 0.2496 0.7189; 0.0010 0.1674 0.9702; 0.1679 0.4176 0.9604; 0.0000 0.4986 0.2175; 0.1674 0.7492 0.2204; 0.9985 0.6657 0.4670; 0.1614 0.9156 0.4692; 0.9989 0.5023 0.7219; 0.1655 0.7499 0.7185; 0.0005 0.6667 0.9721; 0.1659 0.9153 0.9696; 0.3322 0.0014 0.2050; 0.4992 0.2495 0.2215; 0.3345 0.1721 0.4760; 0.5070 0.4146 0.4832; 0.3337 0.9992 0.7339; 0.5005 0.2541 0.7198; 0.3349 0.1691 0.9633; 0.5010 0.4163 0.9562; 0.3333 0.4991 0.2127; 0.4953 0.7512 0.2199; 0.3335 0.6703 0.4763; 0.5053 0.9152 0.4665; 0.3402 0.4977 0.7244; 0.4996 0.7518 0.7195; 0.3333 0.6651 0.9615; 0.5011 0.9150 0.9723; 0.6669 0.0008 0.2187; 0.8339 0.2490 0.2182; 0.6665 0.1667 0.4746; 0.8315 0.4169 0.4758; 0.6664 0.9994 0.7208; 0.8337 0.2498 0.7216; 0.6645 0.1674 0.9655; 0.8315 0.4179 0.9642; 0.6658 0.4936 0.2198; 0.8373 0.7519 0.2184; 0.6683 0.6633 0.4880; 0.8330 0.9162 0.4688; 0.6610 0.4960 0.7207; 0.8352 0.7517 0.7210; 0.6666 0.6639 0.9520; 0.8330 0.9172 0.9706"}}, "run_times": ["one route's r²SCAN+rVV10 relaxations and elastic bands in our DFT code, with starts and steps from PET-MAD (96 atoms): 774 s on 8 vCPUs (Intel Xeon).", "a search for paths with PET-MAD, and its r²SCAN+rVV10 saddles in our DFT code, 2 runs (96 atoms): 2,450 to 4,696 s each on 16 vCPUs (AMD EPYC).", "r²SCAN+rVV10 single points in our DFT code, with a search for lower electronic states and Bader charges (96 atoms): 1,171 s on 8 vCPUs (AMD EPYC).", "the phases, bands and saddle relaxed again in r²SCAN, in our DFT code, with steps from PET-MAD (96 atoms): 817 s on 8 vCPUs (Intel Xeon).", "r²SCAN single points in our DFT code, with a search for lower electronic states (96 atoms): 377 s on 8 vCPUs (Intel Xeon).", "the phases, bands and saddle relaxed again in PBEsol, in our DFT code, with steps from PET-MAD (96 atoms): 472 s on 8 vCPUs (AMD EPYC).", "PBEsol single points in our DFT code, with a search for lower electronic states (96 atoms): 184 s on 8 vCPUs (AMD EPYC).", "the phases, bands and saddle relaxed again in LDA, in our DFT code, with steps from PET-MAD (96 atoms): 663 s on 8 vCPUs (AMD EPYC).", "LDA single points in our DFT code, with a search for lower electronic states (96 atoms): 263 s on 8 vCPUs (Intel Xeon).", "HSE06 single points in our DFT code, with a search for lower electronic states (96 atoms): 151 s on one H100.", "r²SCAN+rVV10 single points in our DFT code, with a search for lower electronic states and Berry phases (96 atoms): 531 s on 8 vCPUs (Intel Xeon).", "r²SCAN single points in our DFT code, with a search for lower electronic states and Berry phases (96 atoms): 845 s on 8 vCPUs (Intel Xeon).", "PBEsol single points in our DFT code, with a search for lower electronic states and Berry phases (96 atoms): 173 s on 8 vCPUs (Intel Xeon).", "LDA single points in our DFT code, with a search for lower electronic states and Berry phases (96 atoms): 160 s on 8 vCPUs (AMD EPYC)."]}